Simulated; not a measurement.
{"title": "A matched pair for the selective deposition of HfO₂: HfCp(NMe₂)₃, with Si(nPr)Cl₃ as the inhibitor, on W(110) and on SiO₂", "precursor": "HfCp(NMe₂)₃ [(cyclopentadienyl)tris(dimethylamido)hafnium]", "inhibitor": "Si(nPr)Cl₃ [trichloro(propyl)silane]", "series": ["Selective deposition: HfCp(NMe₂)₃ [(cyclopentadienyl)tris(dimethylamido)hafnium], after each inhibitor, on two surfaces. The first is bare W(110), and the second is amorphous SiO₂ with 4.1 OH per nm²"], "method": "Plane-wave PAW DFT, on periodic slabs. Learned potentials quenched any glass and proposed the poses and paths, and r²SCAN+rVV10 refined the lowest, so it gives the structures, bond lengths and charges. The other functionals' energies are single points on those structures, with hybrids only where the slab has a gap. A lower pose or path may exist, and only a few sorts of first reaction were searched. On a layer those were up to three sorts at what is left of the surface, and one attack on the inhibitor.", "known_errors": "Such calculations failed our test of whether they predict a measured selectivity. A kinetic rule, which we fixed beforehand, turned their energies into a call of growth on one surface, on the other, or with no selectivity. It was right for 22 of 50 published cases (44%), where always saying “no selectivity” is right for 25. Of the 25 selective cases it got 6 and had 3 backwards, and it called 9 of the other 25 selective. Where all the functionals agreed it was right for 19 of 38. On 24 further cases it got 11, as does that same guess. This tests the slabs, the energies and that rule together, and says nothing of any one energy's accuracy. The simpler comparisons of rates that are given here weren't tested themselves, and neither they nor the methods' agreement should be read as a forecast of whether or where a film grows. Each surface is one small, ideal patch, which is taken to stay as it is. A rate is that of the most reactive site that was found, however scarce, so a face with few such sites can seem as reactive as one with many. Steps, grain boundaries, dirt, later reactions, the precursor's decomposition in the gas and the growth of nuclei are left out, so a ratio of first steps' rates isn't a film's selectivity. This method's transition states missed our check against measurements: r²SCAN+rVV10 put 18 of 19, mostly of small molecules on silicon and metals, lower against the gas than experiments do, and was off by 0.38 eV on average (76% of their mean size, or 3.7 decades in a rate at 250 °C), and rev-vdW-DF2 by 0.30 eV (59%). A second check judged r²SCAN+rVV10's mean errors by pass marks that we fixed beforehand. Its measurements are mostly of small molecules, and its desorptions mostly of weakly bound ones, near 200 K. The 55 free-energy barriers to desorption from metals were 22% off, mostly too high, which passes, but is no better than guessing one value for all (rev-vdW-DF2 was 30% off, mostly too low, and misses). Without Au and Ag r²SCAN+rVV10's error is 32%, which would miss. The 31 on bare oxides and graphite were 18% off, which passes (rev-vdW-DF2 was 29% off, and misses). The 20 prefactors of desorption were 1.5 decades off, mostly too high, which only just passes, but is no better than guessing one value for all. The 16 free-energy barriers to a first reaction on metals were 26% off, mostly too low, which misses (rev-vdW-DF2 was 26% off, mostly too low, and misses). The 14 free-energy barriers to a layer's decomposition on metals were 51% off, mostly too high, which misses, and is no better than guessing one value for all (rev-vdW-DF2 was 50% off, and misses). The worst was four times too high, in a perfect layer that left its fragments no free site, and 3 more layers gave no value. The 10 chances that a precursor reacts at a collision were 4.2 decades off, too high in 8, which misses, and is no better than guessing one value for all (rev-vdW-DF2 was 4.0 decades off, too high in 8, and misses). About half of those references are our estimates from the dose that saturates a face, whereas the calculation is for its best site. The 12 chances that H₂ or CH₄ reacts at a collision with a metal were 1.6 decades off, too high in 12, which passes (rev-vdW-DF2 was 1.0 decades off, too high in 10, and passes). The 43 full layers' densities were 27% off, which misses. On metals the outcome was right for 42 of 43 molecules that react on heating, and 18 of 27 that leave whole, which misses. Another 5 of its slowest cases hadn't ended. No rate was checked for a precursor of Mo, Ru or Hf, on a native oxide, or for any precursor on a layer. The SiO₂ slab isn't in its lowest form. The values here count from the slab as it was prepared, unless they say otherwise.", "definitions": "Energies are electronic ones, in eV, with no zero-point term. A binding energy, a top and a reaction energy count from the surface and the molecule apart, and are negative where they lie lower. A reaction's top is its highest saddle, or what stands in for one, and its products may lie higher still. Its barrier is that top above the whole molecule's bound state, as it's given. No barrier was searched between that state and the gas or a path's start, so the desorption barrier is taken as the binding's size. A reaction's values are those of the site where its path was followed, and its product may lie lower at another. A table of the fastest reaction's rates takes each method's own fastest at each temperature. But on a layer each reaction's way in from the gas was followed too, and gives the top where it's the harder step. A layer's loss counts from the intact layer, with any co-reactant apart. It's that of one of the better-held molecules, so a weaker one may go sooner, and the last ones later. A method that has no value for it is given r²SCAN+rVV10's in the fates. Those and the uptakes are a freshly dosed layer's, before any co-reactant. A star marks what is bound to the surface, and ·H a molecule or ligand that has taken up a hydrogen.", "rates": {"about": "Rates are by transition-state theory, from each named method's energies on r²SCAN+rVV10's structures, with a value for each temperature. The spread is the range of the methods' logarithms. rev-vdW-DF2 and optB88-vdW are close kin, so their agreement shows little. Gases are ideal, with their translation, rigid rotation, symmetry number and spin. Calculated vibrations are r²SCAN+rVV10's harmonic ones, of the whole molecule and of the surface's light atoms that it engages. A small imaginary one counts as real, and any under 50 cm⁻¹ is raised to that. Estimated vibrations come from a rule of ours, which turns a gas's rigid motions into soft vibrations and is fitted to calculated ones, so their prefactors are only typical ones. On 919 calculated states, most of them outside that fit, it misses the free energy's thermal part by 12% on average (about 13-fold in a rate at 280 °C), and by far more with bulky ligands, so it's shifted to match a like calculated state where there is one. For a bulky precursor that is bonded or reacting on an insulator's layer, that shift instead comes from fits of ours to how tightly its structure is held, made on about 4,000 calculated states. With each face left out in turn, they miss those states' thermal part by 5% on average (about threefold in a rate at 250 °C). They're less sure in the most crowded states, and at a top that is no saddle. On a conductor's layer the same fits are used, and are less sure, since they were made on insulators. They're corrected there by half of their mean miss on the clean face, for that precursor or else for others. Every site is taken to cover 0.2 nm², to match the calculated one, to ignore its neighbours and to trap each molecule that strikes it while it's empty. Desorption follows from that by detailed balance. “At once” marks a constant over kT/h, about 10¹³ s⁻¹, where this theory fails and no spread is given. A reaction's rate is how fast an unreacted site is converted for good, if that were its only reaction. A product can fall back until its by-product leaves, or until a further step uses it up, which is assumed to take a second. Only the time that a site spends unreacted is counted, so a rate can exceed that step's. An H atom that splits off an arriving molecule on a metal is assumed not to return. The rate includes the wait for a molecule, so it can't exceed the collisions, and methods that all reach that limit may still differ on the barrier. Tunnelling, other conformers and a weakly bound molecule's free gliding are left out, so the spread isn't the whole error. These are single steps on an ideal face, and not rates of growth.", "celsius": [150, 250, 350], "pressures_Pa": {"precursor": 10, "inhibitor": 100}}, "surfaces": {"W(110)": {"is": "bare W(110)", "work_function_eV": {"r²SCAN+rVV10": 4.99}}, "SiO₂": {"is": "amorphous SiO₂ with 4.1 OH per nm²", "note": "This is one patch of 1.5 nm² of one glass, whose sites differ from each other and from other patches'. It has strained small rings, and hollows about 5 Å deep.", "slab's_band_edges_from_the_vacuum_eV": {"r²SCAN+rVV10": {"highest_filled": -8.15, "lowest_empty": -1.93}, "HSE06-D3(BJ)": {"highest_filled": -9.09, "lowest_empty": -1.75}}}}, "precursor_on_the_clean_surfaces": {"W(110)": {"cell": "1.13 nm², 64 atoms before the gas, 3×3 k-points and 510 eV", "doubts": ["Some of these results are doubtful; see the notes after them."], "whole_molecule": {"held_by": "3 bonds between its Hf and the face's W, 7 bonds between its C and the face's W and 2 bonds between its N and the face's W", "shortest_distances_Å": {"its Hf to the face's W": 2.91, "its C to the face's W": 2.22, "its N to the face's W": 2.3}, "its_most_stretched_bond": "Hf–C, by 90%", "bader_charge_of_the_bound_molecule_e": -1.34, "binding_energy_eV": {"r²SCAN+rVV10": -4.46, "rev-vdW-DF2": -3.85, "optB88-vdW": -3.6, "spread": "0.86 eV (19%)"}, "vibrations": "calculated", "desorption": {"log10_prefactor_per_second_at_250_C": 22.3, "log10_rate_constant_per_second": {"r²SCAN+rVV10": [-31.5, -21.2, -14.2], "rev-vdW-DF2": [-24.2, -15.3, -9.3], "optB88-vdW": [-21.2, -12.9, -7.2], "spread": [10.3, 8.3, 7.0]}}}, "fastest_reaction_by_r²SCAN+rVV10_at_250_C": {"equation": "HfCp(NMe₂)₃ → C₁₁H₂₂HfN₃* + H*, by C–H scission", "doubts": ["Its top is the highest structure on the lowest way through all that DFT's search calculated, and may be no true saddle.", "Some of these results are doubtful; see the notes after them."], "sort": "scission of one of its C–H bonds", "lengths_at_its_top_Å": {"C–H, parting": 1.48}, "bader_charge_of_the_gas's_atoms_at_its_end_e": -2.16, "barrier_eV": {"r²SCAN+rVV10": 0.51, "rev-vdW-DF2": 0.52, "optB88-vdW": 0.62, "spread": "0.11 eV (22%)"}, "vibrations": "calculated", "log10_prefactor_per_second_at_250_C": 12.9, "notes_on_the_results": {"doubts": ["An approximate top stands in for its transition state, so its rate is rough.", "On its path the molecule comes near its periodic image, so the values include that contact."]}}, "log10_rate_of_the_fastest_reaction_per_site_per_second": {"r²SCAN+rVV10": [4.1, 4.1, 4.0], "rev-vdW-DF2": [4.1, 4.1, 4.0], "optB88-vdW": [4.1, 4.1, 4.0], "spread": [0.0, 0.0, 0.0]}, "other_reactions": [{"equation": "HfCp(NMe₂)₃ → Hf(C₅H₅)(NMe₂)₂* + NMe₂*", "doubts": ["Some of these results are doubtful; see the notes after them."], "notes_on_the_results": {"doubts": ["On its path the molecule comes near its periodic image, so the values include that contact.", "Its reaction energy is that of a lower form of the product, to which no way was calculated."]}}, {"equation": "HfCp(NMe₂)₃ → Hf(NMe₂)₃* + C₅H₅*", "no_result": "DFT followed it, but its top, its product or its rate was unsound, so its values are left out. As calculated it wasn't clearly faster than those that are given, though it might be."}], "notes_on_the_results": {"doubts": ["The bound molecule comes within 2.2 Å of its periodic image, so its energy includes that contact.", "The bound molecule has a bond far longer than in the gas (Hf–C, by 90%), so it's only loosely called whole. Its binding, and the barriers that count from it, are those of a molecule that has already opened or partly come apart."]}}, "SiO₂": {"cell": "1.45 nm², 101 atoms before the gas, 1×1 k-points and 540 eV", "doubts": ["Some of these results are doubtful; see the notes after them."], "whole_molecule": {"held_by": "1 hydrogen bond between its N and the face's H", "shortest_distances_Å": {"its N to the face's H": 1.6}, "its_most_stretched_bond": "Hf–N, by 5%", "bader_charge_of_the_bound_molecule_e": 0.15, "binding_energy_eV": {"r²SCAN+rVV10": -1.3, "rev-vdW-DF2": -1.15, "optB88-vdW": -1.51, "HSE06-D3(BJ)": -1.37, "ωB97M-V": -1.32, "spread": "0.36 eV (28%)"}, "vibrations": "calculated", "desorption": {"log10_prefactor_per_second_at_250_C": 20.6, "log10_rate_constant_per_second": {"r²SCAN+rVV10": [6.2, 9.0, 10.9], "rev-vdW-DF2": [8.0, 10.4, 12.0], "optB88-vdW": [3.7, 6.9, 9.1], "HSE06-D3(BJ)": [5.4, 8.3, 10.3], "ωB97M-V": [6.0, 8.8, 10.7], "spread": [4.3, 3.5, 2.9]}}}, "fastest_reaction_by_r²SCAN+rVV10_at_250_C": {"equation": "O–H* + HfCp(NMe₂)₃ → O–Hf(C₅H₅)(NMe₂)₂* + HNMe₂", "sort": "exchange of its NMe₂ with the face's O–H", "lengths_at_its_top_Å": {"O–H, parting": 1.85, "H–N, forming": 1.02, "Hf–O, forming": 2.92}, "barrier_eV": "Its top lies below the bound state that is given.", "reaction_energy_with_the_by_product_in_the_gas_eV": {"r²SCAN+rVV10": -1.74, "rev-vdW-DF2": -1.66, "optB88-vdW": -1.95, "HSE06-D3(BJ)": -1.9, "ωB97M-V": -1.85, "spread": "0.29 eV (17%)"}, "desorption_barrier_of_the_by_product_eV": {"r²SCAN+rVV10": 0.58, "rev-vdW-DF2": 0.46, "optB88-vdW": 0.57, "HSE06-D3(BJ)": 0.44, "ωB97M-V": 0.62, "spread": "0.18 eV (31%)"}, "vibrations": "calculated"}, "log10_rate_of_the_fastest_reaction_per_site_per_second": {"r²SCAN+rVV10": [4.1, 4.1, 4.0], "rev-vdW-DF2": [4.1, 4.1, 4.0], "optB88-vdW": [4.1, 4.1, 4.0], "HSE06-D3(BJ)": [4.1, 4.1, 4.0], "ωB97M-V": [4.1, 4.1, 4.0], "spread": [0.0, 0.0, 0.0]}, "other_reactions": [{"equation": "O–H* + HfCp(NMe₂)₃ → O–Hf(NMe₂)₃* + CpH", "doubts": ["Some of these results are doubtful; see the notes after them."], "r²SCAN+rVV10": {"reaction_energy_with_the_by_product_in_the_gas_eV": -0.67}, "notes_on_the_results": {"doubts": ["Another proposed path, which might be lower, came to nothing in DFT."]}}], "notes_on_the_results": {"doubts": ["One of its paths starts from a minimum at about -1.8 eV in r²SCAN+rVV10, which lies below the bound molecule but wasn't counted as whole. A molecule that settles there is held more firmly, and may face higher barriers, than is given."]}}}, "inhibitor_on_the_clean_surfaces": {"W(110)": {"cell": "1.13 nm², 64 atoms before the gas, 3×3 k-points and 510 eV", "whole_molecule": {"held_by": "2 bonds between its Cl and the face's W", "shortest_distances_Å": {"its Cl to the face's W": 2.72}, "bader_charge_of_the_bound_molecule_e": -0.12, "binding_energy_eV": {"r²SCAN+rVV10": -1.0, "rev-vdW-DF2": -0.82, "optB88-vdW": -0.89, "spread": "0.18 eV (18%)"}, "vibrations": "calculated", "desorption": {"log10_prefactor_per_second_at_250_C": 17.6, "log10_rate_constant_per_second": {"r²SCAN+rVV10": [6.6, 8.7, 10.1], "rev-vdW-DF2": [8.8, 10.5, 11.6], "optB88-vdW": [7.9, 9.8, 11.0], "spread": [2.2, 1.8, 1.5]}}}, "fastest_reaction_by_r²SCAN+rVV10_at_250_C": {"equation": "Si(nPr)Cl₃ → SiC₃H₇* + Cl* + Cl* + Cl*", "doubts": ["Its top is the highest structure on the lowest way through all that DFT's search calculated, and may be no true saddle.", "Some of these results are doubtful; see the notes after them."], "sort": "a reaction in which its Si–Cl bond parts", "lengths_at_its_top_Å": {"Si–Cl, parting": 2.11}, "bader_charge_of_the_gas's_atoms_at_its_end_e": -2.1, "barrier_eV": {"r²SCAN+rVV10": 0.21, "rev-vdW-DF2": 0.25, "optB88-vdW": 0.35, "spread": "0.14 eV (67%)"}, "reaction_energy_eV": {"r²SCAN+rVV10": -5.73, "rev-vdW-DF2": -5.09, "optB88-vdW": -4.9, "spread": "0.83 eV (14%)"}, "vibrations": "calculated and estimated", "log10_prefactor_per_second_at_250_C": 12.2, "notes_on_the_results": {"doubts": ["An approximate top stands in for its transition state, so its rate is rough.", "Its reaction energy is that of a lower form of the product, to which no way was calculated."]}}, "log10_rate_of_the_fastest_reaction_per_site_per_second": {"r²SCAN+rVV10": [5.3, 5.2, 5.1], "rev-vdW-DF2": [5.2, 4.8, 4.1], "optB88-vdW": [5.2, 4.5, 3.8], "spread": [0.1, 0.7, 1.3]}, "other_reactions": [{"equation": "Si(nPr)Cl₃ → SiC₃H₇Cl* + Cl* + Cl*, in which further bonds part too", "doubts": ["Some of these results are doubtful; see the notes after them."], "r²SCAN+rVV10": {"reaction_energy_eV": -4.01}, "notes_on_the_results": {"doubts": ["Another proposed path, which might be lower, came to nothing in DFT.", "Bonds other than its own changed too, and the energies include that.", "Its reaction energy is that of a lower form of the product, to which no way was calculated."]}}]}, "SiO₂": {"cell": "1.45 nm², 101 atoms before the gas, 1×1 k-points and 540 eV", "whole_molecule": {"held_by": "2 hydrogen bonds between its Cl and the face's H", "shortest_distances_Å": {"its Cl to the face's H": 2.34}, "bader_charge_of_the_bound_molecule_e": 0.04, "binding_energy_eV": {"r²SCAN+rVV10": -0.82, "rev-vdW-DF2": -0.78, "optB88-vdW": -1.09, "HSE06-D3(BJ)": -0.99, "ωB97M-V": -0.88, "spread": "0.31 eV (38%)"}, "vibrations": "calculated", "desorption": {"log10_prefactor_per_second_at_250_C": 17.7, "log10_rate_constant_per_second": {"r²SCAN+rVV10": [9.2, 10.8, 11.9], "rev-vdW-DF2": [9.7, 11.2, 12.2], "optB88-vdW": [6.0, 8.2, 9.7], "HSE06-D3(BJ)": [7.2, 9.3, 10.6], "ωB97M-V": [8.5, 10.3, 11.4], "spread": [3.7, 3.0, 2.5]}}}, "fastest_reaction_by_r²SCAN+rVV10_at_250_C": {"equation": "O–H* + Si(nPr)Cl₃ → O–Si(nPr)Cl₂* + HCl", "sort": "exchange of its Cl with the face's O–H", "lengths_at_its_top_Å": {"O–H, parting": 0.97, "Si–Cl, parting": 2.23, "H–Cl, forming": 2.19, "Si–O, forming": 1.95}, "barrier_eV": {"r²SCAN+rVV10": 1.28, "rev-vdW-DF2": 1.29, "optB88-vdW": 1.46, "HSE06-D3(BJ)": 1.38, "ωB97M-V": 1.34, "spread": "0.18 eV (14%)"}, "reaction_energy_with_the_by_product_in_the_gas_eV": {"r²SCAN+rVV10": -0.51, "rev-vdW-DF2": -0.44, "optB88-vdW": -0.62, "HSE06-D3(BJ)": -0.58, "ωB97M-V": -0.56, "spread": "0.18 eV (35%)"}, "the_same_with_the_product_settled_to_a_lower_form_which_the_rates_do_not_use_eV": {"r²SCAN+rVV10": -0.67, "rev-vdW-DF2": -0.6, "optB88-vdW": -0.78, "HSE06-D3(BJ)": -0.76, "ωB97M-V": -0.71, "spread": "0.18 eV (27%)"}, "desorption_barrier_of_the_by_product_eV": {"r²SCAN+rVV10": 0.48, "rev-vdW-DF2": 0.46, "optB88-vdW": 0.54, "HSE06-D3(BJ)": 0.49, "ωB97M-V": 0.43, "spread": "0.11 eV (23%)"}, "vibrations": "calculated", "log10_prefactor_per_second_at_250_C": 11.4}, "log10_rate_of_the_fastest_reaction_per_site_per_second": {"r²SCAN+rVV10": [-7.7, -6.5, -5.6], "rev-vdW-DF2": [-8.3, -7.0, -6.0], "optB88-vdW": [-6.6, -5.6, -4.9], "HSE06-D3(BJ)": [-6.9, -5.8, -5.1], "ωB97M-V": [-7.6, -6.4, -5.6], "spread": [1.7, 1.4, 1.1]}}}, "inhibitor_layers": {"W(110)": {"form": "a layer of SiC₃H₇ and Cl from Si(nPr)Cl₃, held by Si–W bonds (Si(nPr)Cl₃ → SiC₃H₇* + 3 Cl*)", "molecules_in_the_cell": 2, "molecules_per_nm2": 1.3, "height_Å": 5.7, "bonds_to_the_face_of_its_largest_fragment": {"Si–W": {"for_each_molecule": 4.0, "mean_Å": 2.63}}, "share_of_the_face_hidden_from_above": 0.71, "widest_opening_from_above_Å": 2.8, "widest_opening_with_one_missing_Å": 6.2, "energy_of_adding_the_first_eV": {"r²SCAN+rVV10": -5.49, "rev-vdW-DF2": -4.98, "optB88-vdW": -4.84, "spread": "0.65 eV (12%)"}, "loss_by_heat": {"equation": "C₃H₇Si* → C₃H₇* + Si*", "doubts": ["Some of these results are doubtful; see the notes after them."], "top_eV": {"r²SCAN+rVV10": 1.62, "rev-vdW-DF2": 1.5, "optB88-vdW": 1.57, "spread": "0.12 eV (7%)"}, "reaction_energy_eV": {"r²SCAN+rVV10": 1.35, "rev-vdW-DF2": 1.24, "optB88-vdW": 1.3, "spread": "0.11 eV (8%)"}, "vibrations": "calculated and estimated", "log10_rate_of_crossing_its_top_per_molecule_per_second": {"r²SCAN+rVV10": [-5.0, -1.5, 0.9], "rev-vdW-DF2": [-3.5, -0.3, 1.9], "optB88-vdW": [-4.4, -1.0, 1.3], "spread": [1.5, 1.2, 1.0]}, "notes_on_the_results": {"doubts": ["By r²SCAN+rVV10 at 250 °C its product mostly falls back, so its rate of crossing is an upper limit on its decomposing by this path.", "In C₃H₇Si* → C₃H₇* + Si* nothing was followed to the gas. Its products lie where the path ended, which may be far above their lowest places. So the molecule may decompose nearly as fast as it crosses that top."]}}}, "SiO₂": {"form": "a layer of SiC₃H₇Cl₂ from Si(nPr)Cl₃, held by Si–O bonds, in place of some of the face's H (Si(nPr)Cl₃ + H* → SiC₃H₇Cl₂* + HCl)", "molecules_in_the_cell": 4, "molecules_per_nm2": 2.8, "height_Å": 4.1, "bonds_to_the_face": {"Si–O": {"for_each_molecule": 1.0, "mean_Å": 1.63}}, "share_of_the_face_hidden_from_above": 0.9, "widest_opening_from_above_Å": 2.2, "widest_opening_with_one_missing_Å": 4.4, "face's_protons_left_in_the_cell": {"O–H": 2}, "energy_of_adding_the_first_eV": {"r²SCAN+rVV10": -0.7, "rev-vdW-DF2": -0.65, "optB88-vdW": -0.85, "HSE06-D3(BJ)": -0.8, "ωB97M-V": -0.76, "spread": "0.20 eV (29%)"}, "notes_on_the_results": {"doubts": ["By r²SCAN+rVV10 this form wouldn't be taken up in 100 s at 100 Pa and then stay for a second, between 100 and 300 °C, so the layer may not form."]}}}, "precursor_on_a_full_layer": {"W(110)": {"note": "These take the layer as given, though r²SCAN+rVV10 doesn't show it to stay at 350 °C.", "cell": "1.48 nm², with 112 atoms in the slab and its layer, 2×2 k-points and a cutoff of 510 eV", "doubts": ["Some of these results are doubtful; see the notes after them."], "not_searched": ["No further reaction was searched, since in the learned potential the precursor reacts freely with the face itself."], "whole_molecule": {"held_by": "no bond or hydrogen bond, going by distances", "shortest_distances_Å": {"its H to the face's W": 2.13}, "height_of_its_Hf_above_the_undisturbed_layer's_highest_heavy_atom_Å": 1.2, "bader_charge_of_the_bound_molecule_e": 0.07, "binding_energy_eV": {"r²SCAN+rVV10": -1.01, "rev-vdW-DF2": -0.81, "optB88-vdW": -1.14, "spread": "0.33 eV (33%)"}, "vibrations": "estimated", "desorption": {"log10_prefactor_per_second_at_250_C": 19.8, "log10_rate_constant_per_second": {"r²SCAN+rVV10": [7.4, 9.8, 11.4], "rev-vdW-DF2": [9.7, 11.7, 13.0], "optB88-vdW": [5.9, 8.6, 10.3], "spread": [3.8, 3.1, 2.7]}}}, "fastest_reaction_by_r²SCAN+rVV10_at_250_C": {"equation": "HfCp(NMe₂)₃ → C₁₁H₂₂HfN₃* + H*, by C–H scission", "doubts": ["Some of these results are doubtful; see the notes after them."], "sort": "scission of one of its C–H bonds", "lengths_at_its_top_Å": {"C–H, parting": 1.6}, "barrier_eV": {"r²SCAN+rVV10": 0.56, "rev-vdW-DF2": 0.58, "optB88-vdW": 0.66, "spread": "0.10 eV (18%)"}, "top_eV": {"r²SCAN+rVV10": -0.45, "rev-vdW-DF2": -0.24, "optB88-vdW": -0.47, "spread": "0.23 eV (51%)"}, "reaction_energy_eV": {"r²SCAN+rVV10": -1.57, "rev-vdW-DF2": -1.24, "optB88-vdW": -1.41, "spread": "0.33 eV (21%)"}, "vibrations": "estimated", "log10_prefactor_per_second_at_250_C": 13.0, "notes_on_the_results": {"doubts": ["By r²SCAN+rVV10 at 250 °C its H could return within a second, so its rate holds only if that H is carried off.", "The search moved inhibitors by up to 1.6 Å across the face, and the energies include that. No barrier to those moves was calculated, so the layer may block more than this shows."]}}, "log10_rate_of_the_fastest_reaction_per_site_per_second": {"r²SCAN+rVV10": [3.5, 2.3, 1.5], "rev-vdW-DF2": [1.1, 0.3, -0.2], "optB88-vdW": [3.7, 2.6, 1.7], "spread": [2.6, 2.3, 1.9]}, "notes_on_the_results": {"doubts": ["The search moved inhibitors by up to 1.7 Å across the face, and the energies include that. No barrier to those moves was calculated, so the layer may block more than this shows."]}}, "SiO₂": "It wasn't calculated, since this layer isn't shown to stay at any of these temperatures, by any of the methods."}, "precursor_on_a_layer_with_one_molecule_missing": {"W(110)": {"note": "These take the layer as given, though r²SCAN+rVV10 doesn't show it to stay at 350 °C.", "cell": "1.48 nm², with 98 atoms in the slab and its layer, 2×2 k-points and a cutoff of 510 eV", "doubts": ["Some of these results are doubtful; see the notes after them."], "not_searched": ["No further reaction was searched, since in the learned potential the precursor reacts freely with the face itself."], "whole_molecule": {"held_by": "bonding of its Hf to the face's W and bonding of its N to the face's W", "shortest_distances_Å": {"its N to the face's W": 2.28, "its Hf to the face's W": 3.03}, "height_of_its_Hf_above_the_undisturbed_layer's_highest_heavy_atom_Å": -1.4, "bader_charge_of_the_bound_molecule_e": -0.38, "binding_energy_eV": {"r²SCAN+rVV10": -3.25, "rev-vdW-DF2": -2.72, "optB88-vdW": -2.71, "spread": "0.54 eV (17%)"}, "vibrations": "estimated", "desorption": {"log10_prefactor_per_second_at_250_C": 24.1, "log10_rate_constant_per_second": {"r²SCAN+rVV10": [-13.8, -6.5, -1.6], "rev-vdW-DF2": [-7.5, -1.5, 2.6], "optB88-vdW": [-7.4, -1.3, 2.7], "spread": [6.4, 5.2, 4.3]}}}, "fastest_reaction_by_r²SCAN+rVV10_at_250_C": {"equation": "HfCp(NMe₂)₃ → C₁₁H₂₂HfN₃* + H*, by C–H scission", "doubts": ["Some of these results are doubtful; see the notes after them."], "sort": "scission of one of its C–H bonds", "lengths_at_its_top_Å": {"C–H, parting": 1.44}, "barrier_eV": {"r²SCAN+rVV10": 0.27, "rev-vdW-DF2": 0.27, "optB88-vdW": 0.35, "spread": "0.08 eV (30%)"}, "top_eV": {"r²SCAN+rVV10": -2.98, "rev-vdW-DF2": -2.45, "optB88-vdW": -2.36, "spread": "0.62 eV (21%)"}, "reaction_energy_eV": {"r²SCAN+rVV10": -4.36, "rev-vdW-DF2": -3.65, "optB88-vdW": -3.51, "spread": "0.85 eV (19%)"}, "vibrations": "estimated", "log10_prefactor_per_second_at_250_C": 13.4, "notes_on_the_results": {"doubts": ["Its saddle wasn't followed down to the reactants and the products.", "The search moved inhibitors by up to 1.7 Å across the face, and the energies include that. No barrier to those moves was calculated, so the layer may block more than this shows."]}}, "log10_rate_of_the_fastest_reaction_per_site_per_second": {"r²SCAN+rVV10": [4.1, 4.1, 4.0], "rev-vdW-DF2": [4.1, 4.1, 4.0], "optB88-vdW": [4.1, 4.1, 4.0], "spread": [0.0, 0.0, 0.0]}, "notes_on_the_results": {"doubts": ["The search moved inhibitors by up to 1.8 Å across the face, and the energies include that. No barrier to those moves was calculated, so the layer may block more than this shows."]}}, "SiO₂": "It wasn't calculated, since this layer isn't shown to stay at any of these temperatures, by any of the methods."}, "comparison": {"about": "These are calculated steps on ideal slabs, and no forecast of whether or where a film grows, even where the methods agree. A rule that we built on such steps called 22 of 50 published cases of selective deposition rightly (44%), where always saying “no selectivity” gets 25. What follows comes from the same states as the rates above. The precursor's uptake is how often an empty site gains it for at least a second. Where the bound molecule stays that long, every collision is assumed to count, less any that a calculated saddle before that state turns back. Otherwise it's the collisions times the chance of its likeliest reaction that leaves its central atom there. It has a range where a product can fall back or carry that atom off, or where the whole molecule, if it ignored its neighbours, would fill most sites but leaves within a second, as the further step that uses that state up takes a second or no time. Where r²SCAN+rVV10 has a by-product leave within that second, its calculated exit is the further step, and gives no range. By our own criterion the inhibitor stays where a lone molecule takes the layer's form within 100 s at 100 Pa, and then can't return to the gas within a second. A form that loses an H to a metal, or an acidic one to a bare metallic nitride's N or a metal's adsorbed O (whose hop to the metal is assumed), stays instead unless it's over 0.2 eV uphill in free energy, with that H adsorbed or gone as H₂ at 0.1 Pa, and always where we lack the H's energy. The layer is then taken to be complete, unless heat removes one of its molecules, or takes one over the top of a scission on a metal (other than a β hydrogen's), within a second, which may only thin it, and the precursor then has no rate. Nor has it where a form that wouldn't last crosses such a top, or loses one of two fragments other than H, sooner than it returns to the gas. Otherwise, where no form stays the surface is taken to be clean, though a few molecules may still break there, and where only another form does, whose layer wasn't calculated, the precursor has no rate. A layer is full by our own cut-off on what a further molecule gains, and a missing molecule's site is as it was before the inhibitor came. Further bonds, cross-links and reactions of a molecule's leftover ligands are left out, and only a few sorts of loss were searched. A form that has given off a by-product is assumed not to return, though on a hydroxylated oxide it might, by taking a neighbouring OH's proton.", "the_inhibitor's_fate": {"W(110)": {"r²SCAN+rVV10": ["stays", "stays", "thins or decomposes"], "rev-vdW-DF2": ["stays", "stays", "thins or decomposes"], "optB88-vdW": ["stays", "stays", "thins or decomposes"]}, "SiO₂": {"r²SCAN+rVV10": ["reacts too slowly to stay", "reacts too slowly to stay", "reacts too slowly to stay"], "rev-vdW-DF2": ["reacts too slowly to stay", "reacts too slowly to stay", "reacts too slowly to stay"], "optB88-vdW": ["reacts too slowly to stay", "reacts too slowly to stay", "reacts too slowly to stay"], "HSE06-D3(BJ)": ["reacts too slowly to stay", "reacts too slowly to stay", "reacts too slowly to stay"], "ωB97M-V": ["reacts too slowly to stay", "reacts too slowly to stay", "reacts too slowly to stay"]}}, "log10_of_the_precursor's_uptake_on_W(110)_over_that_on_SiO₂": {"without the inhibitor": {"r²SCAN+rVV10": [0.0, 0.0, 0.0], "rev-vdW-DF2": [0.0, 0.0, 0.0], "optB88-vdW": [0.0, 0.0, 0.0], "spread": [0.0, 0.0, 0.0]}}, "at_250_C": {"the inhibitor": "By r²SCAN+rVV10, on W(110) the inhibitor stays, and on SiO₂ it reacts too slowly to stay. On W(110) the inhibitor's own barrier is rough, as its top is no saddle. On W(110) heat breaks up a better-held molecule of the layer in very roughly 10^1 s (C₃H₇Si* → C₃H₇* + Si*, +1.3 eV), though its fragments lie so high, where its path ended, that they would nearly always rejoin. What that leaves can differ from the calculated gap. On W(110) one more molecule would still lower the free energy, by about 2.3 eV, so a real layer is probably denser, and may block better. On W(110) no rate is given for the layer's loss by H₂O.", "without the inhibitor": "By r²SCAN+rVV10, on W(110) the precursor binds by 4.5 eV and stays, and is assumed to be taken up at every collision, which is an upper limit, as any barrier on its way in is left out. On W(110) its bound state already has a bond far longer than in the gas, and so is partly reacted. On SiO₂ the precursor is taken up by reacting (O–H* + HfCp(NMe₂)₃ → O–Hf(C₅H₅)(NMe₂)₂* + HNMe₂), at about 10^4 s⁻¹. Its calculated uptake is within tenfold on the two by all 3 methods. It's over 1 s⁻¹ on both by all 3 methods."}}, "run_times": {"about": "Measured hours of all the calculations that this pair draws on, most of which other records share. A card is a GPU.", "programs": ["dft", "dft", "PET-MAD-S 1.6.0", "dft-python", "simple-dftd3 1.7"], "r²SCAN+rVV10": {"core_hours": 1384.72, "card_hours": 1.15}, "rev-vdW-DF2": {"core_hours": 133.65}, "optB88-vdW": {"core_hours": 133.44}, "HSE06-D3(BJ)": {"core_hours": 2.78, "card_hours": 0.13}, "ωB97M-V": {"core_hours": 17.54, "card_hours": 0.27}, "searches, and other runs": {"core_hours": 359.15, "card_hours": 0.23}}}